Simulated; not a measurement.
{"property": "XPS core-level shifts at a defect", "host": "Hf₀.₅Zr₀.₅O₂ in hafnia's polar orthorhombic form, with Hf and Zr in alternate (001) planes", "formula": "HfZrO4", "space_group": "Pc", "defect": "Ga on a site of Hf next to an interstitial H", "symbol": "Ga_Hf–H_i(0)", "charge": 0, "series": ["Core-level shifts of Ga in Hf₀.₅Zr₀.₅O₂ in hafnia's polar orthorhombic form, with Hf and Zr in alternate (001) planes", "Core-level shifts of the host's atoms around a guest on a site of Hf next to an interstitial H in Hf₀.₅Zr₀.₅O₂ in hafnia's polar orthorhombic form, with Hf and Zr in alternate (001) planes"], "method": "Every value is calculated by DFT, and not measured, in the plane-wave PAW program VASP 6.6.1. The cell has 144 sites, on a lattice from r²SCAN in our DFT code, with one mean-value k-point, a cutoff of 410 eV, a finer grid for the density than usual and the PAW files Ga_d_GW, H, Hf_sv_GW, O and Zr_sv. The start is the lowest state of this charge in an earlier search of many sites, shapes and spins, in r²SCAN and HSE06. Its relaxation is in the meta-GGA r²SCAN, as a closed shell. That state's bonds, charges and core levels are used to choose at most three atoms, within 5.5 Å of the defect. On that structure, r²SCAN, the screened hybrid HSE06 and the GGA PBEsol give each one's binding energy as the difference of two total energies (ΔSCF), without and with a whole core hole. Its electron leaves the cell, the valence electrons relax, and the atoms and the other core electrons are held. The hole has no spin, and there is no spin–orbit coupling. Such an energy holds a constant of the PAW file, so only its shift is given, from a reference in the same supercell. Our own code aligns each cell with the perfect one by its far atoms' core levels, and takes out the potential of a charged defect's images, as Kumagai and Oba's point charges (Phys. Rev. B 89, 195205) in the crystal's calculated static permittivity. Bader charges are from critic2, with the smooth valence density summed in the whole density's basins, so they can differ from all-electron ones. The warm-ups start from neutral atoms' density, which in a charged cell draws a harmless warning from VASP's mixer (BRMIX).", "definitions": "A positive shift is to a higher binding energy. It's that between two peaks of one sample, with one Fermi level, in the limit of few defects. A defect that moves the Fermi level also moves all the peaks together, which isn't counted. A charged defect's own potential is counted, with no screening by free carriers or by a nearby defect of the other sign. The initial-state part is from the Kohn–Sham core level in the ground state, and the screening part is the rest, which is negative where the electrons screen the hole better than at the reference. The final state is the one that an SCF with a closed shell reached, and there are no satellites, widths or intensities. Few atoms lie beside a dilute defect, so a shift doesn't show that its peak could be seen. A small v is a vacancy.", "lab_check": "This method missed its lab check, whose mark was a mean miss of 25%. On 36 shifts of a host's atom with one or two known bonds changed, r²SCAN's mean miss was 0.63 eV, or 56% of the measured shifts' mean size (59% in HSE06 and 52% in PBEsol). Of the 34 that were measured at 0.3 eV or more, it gave 33 the right sign and 1 almost no shift, but it gave the smaller shift of Si–H in silicon the wrong sign. All are lines of O, C, Si, Ge or As, so no metal's line was checked, and none was measured at a lone defect in a bulk crystal. They are of the same bond at a surface, at an interface or in a film, where its strain, screening and charge differ. Our shift was too large in 13 of the 14 where our defect was charged (mostly O–H), and too small in 15 of the 22 where it was neutral. On 6 shifts between two forms of a guest, mostly in heavily doped or implanted samples, r²SCAN's mean miss was 2.55 eV (89%), with every sign right. Most of that miss is from two shifts in SiO₂ between forms of opposite charge, which it made about 2.5 times too large.", "known_error": "In our tests in r²SCAN, a cell about twice as large moved 35 shifts at 16 charged defects by a mean 0.02 eV (1.5% of their mean size) and at most 0.08, and 12 shifts at 6 neutral ones by a mean 0.04 eV (6%) and at most 0.15, at a deep defect in silicon. A cutoff of 600 eV with harder PAW files for the light elements moved 20 shifts by a mean 0.01 eV (0.7%). Like atoms' core levels in the perfect cells differ by up to 0.04 eV, and mostly by under 0.01, so a shift of under 0.1 eV means little. Searching 61 defects again, with three times the random moves, found a lower state at 7 of their 183 stable charges (4%).", "notes": ["H has no core level."], "lines": [{"line": "Ga 2p", "atom": "Ga1", "which": "the defect's own Ga", "neighbours_in_r²SCAN": "6 O at 1.95 to 2.07 Å", "Bader_charge_in_r²SCAN_e": 1.98, "against": "the line of Ga_Hf(-1) in the same crystal", "shift_eV": {"r²SCAN": 0.17, "HSE06": 0.17, "PBEsol": 0.16}, "agreement_between_methods": "The three methods agree on the sign. They span 0.01 eV, or 6% of their mean size.", "parts_in_r²SCAN_eV": {"initial_state": 0.15, "screening": 0.02}, "alignment_and_images_included_in_r²SCAN_eV": 0.15, "reference_sites_in_r²SCAN": [{"neighbours": "6 O at 1.95 to 2.25 Å", "Bader_charge_e": 1.98}]}, {"line": "O 1s", "atom": "O3", "which": "an O that is bonded to H, and is on or near a site of its own, 1.0 Å from the nearest part of the defect", "neighbours_in_r²SCAN": "1 H at 0.98 Å, 1 Ga at 2.04 Å, 1 Hf at 2.36 Å and 1 Zr at 2.38 Å", "Bader_charge_in_r²SCAN_e": -1.35, "against": "the line of O on the same kind of site in the perfect crystal", "shift_eV": {"r²SCAN": 1.86, "HSE06": 1.86, "PBEsol": 1.69}, "shift_from_the_mean_line_of_all_its_sites_eV": {"r²SCAN": 1.64, "HSE06": 1.62, "PBEsol": 1.46}, "agreement_between_methods": "The three methods agree on the sign. They span 0.17 eV, or 9% of their mean size.", "parts_in_r²SCAN_eV": {"initial_state": 1.33, "screening": 0.53}, "alignment_and_images_included_in_r²SCAN_eV": -0.06, "reference_sites_in_r²SCAN": [{"share": 0.25, "neighbours": "2 Hf at 2.12 to 2.24 Å and 2 Zr at 2.15 to 2.26 Å", "Bader_charge_e": -1.34, "shift_from_the_mean_eV": 0.21}, {"share": 0.25, "neighbours": "2 Hf at 2.13 to 2.25 Å and 2 Zr at 2.13 to 2.26 Å", "Bader_charge_e": -1.35, "shift_from_the_mean_eV": 0.23}, {"is_this_atom's": true, "share": 0.25, "neighbours": "2 Hf at 2.04 to 2.13 Å and 1 Zr at 2.17 Å", "Bader_charge_e": -1.33, "shift_from_the_mean_eV": -0.22}, {"share": 0.25, "neighbours": "2 Zr at 2.04 to 2.16 Å and 1 Hf at 2.13 Å", "Bader_charge_e": -1.32, "shift_from_the_mean_eV": -0.22}]}, {"line": "O 1s", "atom": "O4", "which": "of the O at and around the defect, the one with the largest negative initial-state shift, which is on or near a site of its own, 1.8 Å from the nearest part of the defect", "neighbours_in_r²SCAN": "1 Hf at 2.05 Å and 2 Zr at 2.06 to 2.18 Å", "Bader_charge_in_r²SCAN_e": -1.31, "against": "the line of O on the same kind of site in the perfect crystal", "shift_eV": {"r²SCAN": -0.38, "HSE06": -0.41, "PBEsol": -0.35}, "shift_from_the_mean_line_of_all_its_sites_eV": {"r²SCAN": -0.16, "HSE06": -0.16, "PBEsol": -0.12}, "agreement_between_methods": "The three methods agree on the sign. They span 0.06 eV, or 16% of their mean size.", "parts_in_r²SCAN_eV": {"initial_state": -0.36, "screening": -0.02}, "alignment_and_images_included_in_r²SCAN_eV": -0.06, "reference_sites_in_r²SCAN": [{"share": 0.25, "neighbours": "2 Hf at 2.12 to 2.24 Å and 2 Zr at 2.15 to 2.26 Å", "Bader_charge_e": -1.34, "shift_from_the_mean_eV": 0.21}, {"is_this_atom's": true, "share": 0.25, "neighbours": "2 Hf at 2.13 to 2.25 Å and 2 Zr at 2.13 to 2.26 Å", "Bader_charge_e": -1.35, "shift_from_the_mean_eV": 0.23}, {"share": 0.25, "neighbours": "2 Hf at 2.04 to 2.13 Å and 1 Zr at 2.17 Å", "Bader_charge_e": -1.33, "shift_from_the_mean_eV": -0.22}, {"share": 0.25, "neighbours": "2 Zr at 2.04 to 2.16 Å and 1 Hf at 2.13 Å", "Bader_charge_e": -1.32, "shift_from_the_mean_eV": -0.22}]}], "structure_in_r²SCAN": {"shape": "One Ga lies 0.38 Å from a 7-fold site of Hf, with 6 O at 1.95 to 2.07 Å and 1 H at 2.20 Å. One H lies between the sites, with 1 O at 0.98 Å. Those two atoms are 2.20 Å apart.", "largest_force_eV_per_Å": 0.02, "triplet_above_the_closed_shell_at_this_structure_and_k_point_eV": 4.62, "nearest_and_most_shifted_atoms": {"columns": "atom, x, y and z (Å from the defect's middle), Bader charge (e), and initial-state shift (eV; Ga 2p, Hf 4f, O 1s and Zr 3d) from its own site in the perfect crystal, or for one of the defect's own atoms from its reference", "rows": ["Ga1 0.887 0.334 0.561 +1.98 +0.15", "H2 -0.887 -0.334 -0.561 +0.64 –", "O3 -0.279 -1.073 -0.343 -1.35 +1.33", "O4 -1.149 1.413 -1.064 -1.31 -0.36", "O5 1.156 -0.667 2.214 -1.32 +0.00", "O6 2.357 -0.673 -0.340 -1.31 -0.05", "O7 1.925 1.688 1.644 -1.33 -0.01", "O8 -0.682 1.291 1.476 -1.33 -0.08", "O9 -2.908 -0.686 -0.421 -1.34 +0.07", "O10 1.594 1.658 -0.864 -1.34 -0.17", "Zr11 -2.425 0.375 -2.300 +2.65 -0.21", "Hf12 -2.107 -2.374 0.380 +2.65 +0.16", "O13 -1.498 -1.348 -2.933 -1.33 +0.00", "Zr14 0.291 -2.346 -2.269 +2.68 +0.12", "O15 -1.527 -1.387 2.153 -1.31 +0.04", "Zr16 2.951 0.311 2.910 +2.68 -0.07", "O17 -0.990 -3.584 -0.919 -1.35 +0.18", "Hf18 -2.026 2.666 0.303 +2.67 -0.18", "O19 -3.422 -3.364 1.613 -1.33 +0.14"]}, "references": {"Ga_Hf(-1)": "One Ga lies on a 7-fold site of Hf, with 6 O at 1.95 to 2.25 Å."}, "primitive_cell_Å": ["0.0000 5.0511 0.0000", "-0.0077 0.0000 5.0781", "5.2654 0.0000 -0.0080"], "supercell_matrix": [[-2, 1, -1], [1, -2, -1], [-1, -2, 1]], "nearest_image_Å": 12.5}, "run_times": ["r²SCAN relaxation in VASP, with core levels and a triplet's single point, 2 runs (144 to 145 atoms): 773 to 1,241 s each on 16 vCPUs (AMD EPYC).", "r²SCAN relaxation of the perfect cell in VASP, with core levels (144 atoms): 273 s on 16 vCPUs (Intel Xeon).", "r²SCAN single point in VASP, and its Bader charges in critic2, 3 runs (144 to 145 atoms): 282 to 451 s each on 16 vCPUs (AMD EPYC, Intel Xeon).", "r²SCAN single points without a core hole and with each, in VASP, from a semilocal warm-up, 3 runs (144 to 145 atoms): 418 to 915 s each on 16 vCPUs (AMD EPYC, Intel Xeon).", "HSE06 single point without a core hole, in VASP, from a semilocal warm-up, 3 runs (144 to 145 atoms): 1,352 to 1,472 s each on 16 vCPUs (AMD EPYC, Intel Xeon).", "HSE06 single point with a core hole, in VASP, from a semilocal warm-up, 8 runs (144 to 145 atoms): 1,374 to 1,875 s each on 16 vCPUs (AMD EPYC, Intel Xeon).", "PBEsol single points without a core hole and with each, in VASP, from a semilocal warm-up, 3 runs (144 to 145 atoms): 339 to 725 s each on 16 vCPUs (AMD EPYC).", "PBEsol single point without a core hole, in VASP, from a semilocal warm-up (144 atoms): 182 s on 16 vCPUs (AMD EPYC)."]}